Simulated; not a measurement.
{"formula": "RbBaVS4", "space_group": "P2_1/m", "property": "relaxed structure and formation energy", "method": {"name": "r²SCAN+rVV10", "program": "dft"}, "notes": ["A learned potential took the relaxation's first steps, and DFT finished it. No distortion of lower symmetry was looked for, except any that an order of spins or orbitals brings, so the crystal may be unstable against one.", "The hull is built from a list of measured and predicted phases of these elements, in the same method. Most of those were relaxed by a learned potential and then loosely by DFT, which in a few left the potential's cell as it was.", "In our tests the cohesive energies of 22 transition metals missed by 0.4 eV per atom on average, and a compound carries its elements' errors in proportion.", "A label such as S1 counts that element's sites, in the structure's order.", "The formation energy is relative to bcc Rb, bcc Ba, bcc V and orthorhombic S₈.", "Our list of phases has no other structure of this formula, so none was compared.", "The gap in r²SCAN+rVV10 is typically 20 to 30% too narrow, by our tests."], "values": {"formation_energy_eV_per_atom": -1.631, "energy_above_hull_meV_per_atom": 0, "cohesive_energy_eV_per_atom": 4.53, "band_gap_eV": 1.77, "gap_is_direct": false, "least_direct_gap_eV": 1.86, "density_g_per_cm3": 3.39, "volume_Å3_per_atom": 28.16, "magnetic_order": "none", "dimensions_of_bonding": 3, "is_polar": false, "nearest_neighbours_Å": {"V–S": 2.13, "Ba–S": 3.13, "Rb–S": 3.41}, "neighbours": {"Rb": "8 S at 3.41 to 3.51 Å", "Ba": "9 S at 3.13 to 3.55 Å", "V": "4 S (3 at 2.13 and 1 at 2.18 Å) [VS₄ tetrahedron]", "S1": "1 V at 2.18 Å, 4 Ba (1 at 3.18, 2 at 3.46 and 1 at 3.55 Å) and 1 Rb at 3.50 Å", "S2": "1 V at 2.13 Å, 1 Ba at 3.13 Å and 3 Rb (1 at 3.41 and 2 at 3.44 Å)", "S3": "1 V at 2.13 Å, 2 Ba at 3.20 and 3.36 Å and 2 Rb at 3.45 and 3.51 Å"}, "shortest_distances_of_other_pairs_Å": {"Ba–V": 3.57, "Rb–V": 3.97}, "lowest_mixture_of_other_formulas": [{"formula": "Rb4BaV2S8", "space_group": "Ibam", "share_of_atoms": 0.536, "formation_energy_eV_per_atom": -1.525, "structure_is_by_analogy": true}, {"formula": "Ba3V2S8", "space_group": "R-3m", "share_of_atoms": 0.464, "formation_energy_eV_per_atom": -1.718, "structure_is_from": "OQMD"}], "energy_above_that_mixture_meV_per_atom": -16}, "structure": {"cell": {"a": 6.642, "b": 6.748, "c": 9.319, "beta": 109.3}, "sites": [["Rb", "2e", 0.1688, 0.25, 0.4112], ["Ba", "2e", 0.2805, 0.25, 0.9693], ["V", "2e", 0.6753, 0.25, 0.7859], ["S", "2e", 0.8378, 0.25, 0.0308], ["S", "2e", 0.8963, 0.25, 0.6641], ["S", "4f", 0.528, 0.0026, 0.2685]], "relaxed_in": "r²SCAN+rVV10", "before_relaxation": {"source": "a calculated one from the Alexandria database", "space_group": "P2_1/m", "cell": {"a": 7.071, "b": 6.818, "c": 9.396, "beta": 106.46}, "sites": [["Rb", "2e", 0.216, 0.25, 0.4347], ["Ba", "2e", 0.2656, 0.25, 0.9558], ["V", "2e", 0.6977, 0.25, 0.8024], ["S", "2e", 0.8551, 0.25, 0.0371], ["S", "2e", 0.8985, 0.25, 0.6672], ["S", "4f", 0.4951, 0.0011, 0.2438]]}}, "notes_on_the_results": {"notes": ["Through its 9 S, Ba shares faces with 2 Ba and 1 V, edges with 2 Ba and 3 V, and corners with 4 Ba. Through its 4 S, V shares a face with 1 Ba, and edges with 3 Ba. That count leaves out Rb.", "No moments survive from a start with parallel spins.", "The band gap is indirect, from the zone-boundary point k = (0.5, 0, −0.5) to Γ. The least direct gap lies at a point near k = (0.28, 0, −0.07). Here k is in the reciprocal axes of the conventional cell."], "on_the_method": {"known_error": "On compounds with a large volume per atom in our tests, it missed measured formation enthalpies by 0.06 eV per atom and volumes by 1.7% on average. Its competing phases and elements may have used any of our builds. Put on one zero, their energies agreed within 0.13 meV per atom in nine of ten, but about one magnetic run in fifty ended in another state."}}, "run_times": {"relaxation_and_ground_state": ["The learned potential PET-OMat, first guess at the structure, which DFT may not use (14 atoms): 21 s on 4 vCPUs (AMD EPYC).", "r²SCAN+rVV10 single point (14 atoms, 24 k-points, spin-polarised): 22 s on 4 vCPUs (Intel Xeon).", "r²SCAN+rVV10 single point (14 atoms, 96 k-points): 6 s on 16 vCPUs (AMD EPYC).", "r²SCAN+rVV10 relaxation, 2 runs (14 atoms, 24 k-points): 10 s (2 steps) and 11 s (7 steps) on 16 vCPUs (Intel Xeon).", "r²SCAN+rVV10 single point with band energies, 3 runs (14 atoms, 24 k-points): from 8 s (bands at 40 k-points) to 15 s (bands at 84 k-points) on 16 vCPUs (Intel Xeon), summing to 35 s.", "Together these used 19 vCPU-minutes."]}}